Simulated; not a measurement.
{"formula": "VNi4Ge", "space_group": "C2/m", "property": "electric field gradients and quadrupole couplings", "method": {"name": "r²SCAN", "program": "our DFT code", "known_error": "In our tests on 74 crystals, none a known magnet or with a U, 83 quadrupole couplings lay typically 10% from the measured ones, but small ones can be far off, and in four salts with nearly degenerate d orbitals Fe's Mössbauer splittings were mostly 1.6 to 3 times too large."}, "notes": ["The gradients are for atoms at rest. Vzz is the tensor's principal value of largest size. A coupling is the size of eQVzz/h, for the isotope's tabulated quadrupole moment Q (Stone, IAEA, INDC(NDS)-0833, 2021). A site's number counts its element's sites in the structure's order.", "The gradients are those of the magnetic state, whose order, uneven filling of the orbitals or slight distortion can give a site a gradient or an asymmetry that the structure's symmetry forbids. Where it makes a site's atoms differ, the largest is given. An NQR line leaves out the hyperfine field of that order, which would split it."], "caution": "Some of these results are doubtful; see the notes after them.", "values": {"sites": {"V": {"Vzz_1e21_V_per_m2": -2.42, "asymmetry": 0.27, "Vzz_axis": "along b (towards a neighbouring Ni)", "isotope": "51V", "quadrupole_coupling_size_MHz": 3.04, "highest_NQR_line_MHz": 0.648}, "Ni1": {"Vzz_1e21_V_per_m2": 1.73, "asymmetry": 0.17, "isotope": "61Ni", "quadrupole_coupling_size_MHz": 6.78, "highest_NQR_line_MHz": 3.41}, "Ni2": {"Vzz_1e21_V_per_m2": 1.27, "asymmetry": 0.27, "isotope": "61Ni", "quadrupole_coupling_size_MHz": 4.99, "highest_NQR_line_MHz": 2.53}, "Ge": {"Vzz_1e21_V_per_m2": -5.85, "asymmetry": 0.1, "isotope": "73Ge", "quadrupole_coupling_size_MHz": 27.7, "highest_NQR_line_MHz": 4.62}}}, "structure": {"cell": {"a": 4.247, "b": 7.696, "c": 4.247, "beta": 103.82}, "sites": [["V", "2a", 0, 0, 0], ["Ni", "4g", 0, 0.3344, 0], ["Ni", "4h", 0, 0.1637, 0.5], ["Ge", "2d", 0, 0.5, 0.5]], "relaxed_in": "r²SCAN", "starting_structure": "a calculated one from the Alexandria database"}, "ground_state": {"method": "r²SCAN", "program": "our DFT code", "energy_above_hull_meV_per_atom": 38, "magnetic_order": "antiferromagnetic", "kind_of_order_is_decided_in_this_method": false}, "notes_on_the_results": {"notes": ["By Löwdin's projections, V's d orbitals hold 4.00 electrons, and dxy + dx²−y² − (dxz + dyz)/2 − dz² is −0.11, with z along the axis of Vzz. These counts move charge from anions to cations, so they compare only between sites with like neighbours, and to about 0.03 electron. A positive imbalance makes Vzz more positive, but uneven p orbitals, which aren't counted, often outweigh it.", "The gradient at Ni1 and Ni2 is less sure than the known error says. In our repeats of gradients over 0.3 × 10²¹ V/m² that passed our other checks, our DFT code's and VASP's sizes differed by over a quarter at 17 of 48 sites of Ni and 12 of 44 of Ir, against 4% of all others.", "At Ni1, Ni2 and Ge, a coarser mesh of k-points may change the gradient by up to a quarter, or by 0.04 × 10²¹ V/m² where it is small.", "The remaining notes are on the crystal's structure and ground state.", "The magnetic order is undecided, since the lowest states are too close to rank with confidence. DFT often gives a metal weak moments that the real one lacks, so this one's may not be real."]}, "run_times": {"this_property": ["Our DFT code, r²SCAN single point with electric field gradients, 2 runs (12 atoms, spin-polarised): 65 s (672 k-points) and 2.5 min (1,400 k-points) on 16 vCPUs (AMD EPYC).", "Our DFT code, r²SCAN single point (12 atoms, 720 k-points, spin-polarised): 82 s on 16 vCPUs (AMD EPYC).", "Together these used 79 vCPU-minutes."]}}